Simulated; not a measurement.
{"formula": "Sr2RhNbO6", "space_group": "R-3", "property": "Bader charges", "method": {"name": "r²SCAN, with Bader's analysis of the density", "program": "our DFT code", "known_error": "In our tests on over 100 crystals, our DFT code's and VASP's mean charges of an element differed by 0.01 e in the median, and by about 0.3 e at most, in perchlorates, where our DFT code's match a calculation with all the electrons."}, "notes": ["A Bader charge is not an oxidation state: in a salt it's usually smaller, and in an alloy it also counts how the atoms share the space.", "Our own script averages the atoms' charges, and gives any maximum of the density on a bond between two like atoms of a non-metal or metalloid to those atoms.", "The remaining notes are on the crystal's structure and ground state.", "In our tests on compounds of Rh, Ir, Pd, Pt or Au with oxygen or a halogen, the gap in r²SCAN was typically 30 to 50% narrower than HSE06's, which may itself be too wide."], "values": {"mean_charges_e": {"Sr": 1.64, "Rh": 1.45, "Nb": 2.79, "O": -1.25}, "mean_basin_volumes_Å3": {"Sr": 15.8, "Rh": 11.2, "Nb": 8.7, "O": 12.3}}, "structure": {"cell": {"a": 5.635, "c": 13.639}, "sites": [["Sr", "6c", 0, 0, 0.2492], ["Rh", "3a", 0, 0, 0], ["Nb", "3b", 0, 0, 0.5], ["O", "18f", 0.0047, 0.4592, 0.2493]], "relaxed_in": "r²SCAN", "starting_structure": "a calculated one, made by putting other elements into a structure from the Materials Project or the Crystallography Open Database and relaxing it with the learned potential PET-OMat"}, "ground_state": {"method": "r²SCAN", "program": "our DFT code", "energy_above_hull_meV_per_atom": 0, "magnetic_order": "none"}, "run_times": {"this_property": ["Our DFT code, r²SCAN single point with Bader charges (10 atoms, 7×7×7 k-mesh): 12 s on 4 vCPUs (AMD EPYC)."]}}